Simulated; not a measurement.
{"formula": "La3Au3Zn", "space_group": "C2/m", "property": "Mössbauer parameters", "of": {"nucleus": "197Au"}, "method": {"name": "r²SCAN", "program": "dft", "known_error": "Those of linear gold(I) were 11 to 38% too small, and those of square-planar gold(III) up to 1.9 mm/s off, most of all where the measured one is near zero."}, "notes": ["Spin–orbit coupling is left out, which can move the gradients at and beside Au. In our tests it moved some heavy elements' by next to nothing, and Bi's in Bi₂Se₃ by over half.", "The line was fitted to shifts from −1.47 to +2.45 mm/s, so one outside that range may be further off."], "caution": "Some of these results are doubtful; see the notes after them.", "values": {"sites": {"Au1": {"isomer_shift_mm_per_s": null, "quadrupole_splitting_mm_per_s": 2.34, "Vzz_1e21_V_per_m2": 21.8, "asymmetry": 0.27, "Vzz_axis": "at 84° to its shortest bond (to Zn)"}, "Au2": {"isomer_shift_mm_per_s": null, "quadrupole_splitting_mm_per_s": 1.26, "Vzz_1e21_V_per_m2": 11.5, "asymmetry": 0.43, "Vzz_axis": "along b"}, "Au3": {"isomer_shift_mm_per_s": null, "quadrupole_splitting_mm_per_s": -1.87, "Vzz_1e21_V_per_m2": -16.7, "asymmetry": 0.6, "Vzz_axis": "at 14° to its shortest bond (to Zn)"}}}, "structure": {"cell": {"a": 11.295, "b": 4.341, "c": 15.68, "beta": 109.4}, "sites": [["La", "4i", 0.0414, 0, 0.3936], ["La", "4i", 0.0984, 0, 0.9208], ["La", "4i", 0.2424, 0, 0.2343], ["Au", "4i", 0.3645, 0, 0.4511], ["Au", "4i", 0.3767, 0, 0.9223], ["Au", "4i", 0.4724, 0, 0.7623], ["Zn", "4i", 0.2578, 0, 0.6059]], "relaxed_in": "r²SCAN", "starting_structure": "a calculated one from the Alexandria database"}, "ground_state": {"method": "r²SCAN", "program": "dft", "energy_above_hull_meV_per_atom": 40, "magnetic_order": "none"}, "notes_on_the_results": {"notes": ["The parameters are for atoms at rest. Velocities are for the γ ray of 77.3 keV. The splitting has the sign of eQVzz, for the ground level's tabulated quadrupole moment Q of +547 mb (Stone, IAEA, INDC(NDS)-0833, 2021). A site's number counts its element's sites in the structure's order.", "At Au1 the isomer shift comes out as +5.72 mm/s.", "At Au2 the isomer shift comes out as +6.84 mm/s.", "At Au2, a coarser mesh of k-points changes the quadrupole splitting by 0.06 mm/s.", "At Au3 the isomer shift comes out as +6.56 mm/s.", "By Löwdin's projections in the DFT code, Au1's d orbitals hold 9.62 electrons, and dxy + dx²−y² − (dxz + dyz)/2 − dz² is 0.00, with z along the axis of Vzz; Au2's d orbitals hold 9.58 electrons, and dxy + dx²−y² − (dxz + dyz)/2 − dz² is 0.00, with z along the axis of Vzz; Au3's d orbitals hold 9.59 electrons, and dxy + dx²−y² − (dxz + dyz)/2 − dz² is 0.00, with z along the axis of Vzz. These counts move charge from anions to cations, so they compare only between sites with like neighbours, and to about 0.03 electron. A positive imbalance makes Vzz more positive, but uneven p orbitals, which aren't counted, often outweigh it.", "The isomer shift is against a source in Pt, from the density at the nucleus by a straight line that is fitted to the measured shifts of 12 sites. It misses those by nearly a fifth of their range, so the shift isn't given as a value."]}, "run_times": {"this_property": ["r²SCAN single point with electric field gradients (14 atoms, 576 k-points): 47 s on 16 vCPUs (Intel Xeon).", "r²SCAN single point with electric field gradients on a coarser k-mesh as a check (14 atoms, 288 k-points): 97 s on 4 vCPUs (Intel Xeon).", "r²SCAN single point (14 atoms, 288 k-points): 33 s on 16 vCPUs (AMD EPYC).", "Together these used 28 vCPU-minutes."]}}